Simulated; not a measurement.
{"formula": "NiP2TeO8", "space_group": "P-1", "property": "electronic permittivity and Born charges", "method": {"name": "HSE06 perturbation theory, with the ions held, on the structure from r²SCAN+U (U = 2.4 eV on Ni), in its magnetic order", "program": "dft", "known_error": "In our tests of HSE06 on 15 magnetic insulators, beside four in which it gave no value or didn't finish, the electronic permittivity was typically 6% from the measured one, and no crystal's mean error was much over 10%, except in two compounds of Eu, whose values were 20 and 51% too high."}, "notes": ["The indices and the reflectance, at normal incidence, hold well below the gap and above the vibrations, and the polarisability is by Clausius and Mossotti's relation. A single permittivity is a mean over directions, and the single index and the reflectance follow from the mean electronic permittivity. The principal indices are listed lowest first, and the birefringence is their spread.", "Tensors have x along a and y in the plane of a and b, and a Born tensor is that of the atom at its site's listed position, with a row for each direction of the field. An element's sites are numbered in the structure's order.", "The structure's stability wasn't tested in HSE06.", "The values leave out spin–orbit coupling.", "The remaining notes are on the crystal's structure and ground state.", "In our tests on oxides of divalent Mn or Ni, the gap in r²SCAN with a U was mostly too narrow, by up to 1.8 eV.", "r²SCAN+U can choose the wrong magnetic order, or give one to a crystal that really has none."], "caution": "The crystal's structure or ground state is in some doubt; see the notes after the results.", "values": {"electronic_permittivity": 3.08, "refractive_index": 1.76, "principal_refractive_indices": [1.678, 1.778, 1.806], "birefringence": 0.128, "reflectance_below_the_gap": 0.075, "electronic_polarisability_Å3_per_formula_unit": 15.7, "electronic_permittivity_tensor": [[3.12, -0.11, 0.09], [-0.11, 2.94, 0.13], [0.09, 0.13, 3.18]], "born_charges_e": [{"site": "Ni", "mean": 2.29, "tensor": [[2.19, -0.09, -0.05], [-0.28, 2.11, -0.31], [-0.42, -0.02, 2.57]]}, {"site": "P1", "mean": 3.76, "tensor": [[4.51, 0.16, -0.62], [0.34, 2.38, 0.11], [0.41, 0.36, 4.39]]}, {"site": "P2", "mean": 3.69, "tensor": [[3.03, -0.54, 0.67], [0.43, 3.98, 0.46], [0.19, -0.07, 4.08]]}, {"site": "Te", "mean": 4.8, "tensor": [[5.19, -0.28, 0.73], [-0.42, 4.46, 0.85], [0.86, 0.76, 4.76]]}, {"site": "O1", "mean": -1.76, "tensor": [[-1.23, -0.01, 0.11], [0.02, -0.9, -0.22], [0.04, -0.2, -3.17]]}, {"site": "O2", "mean": -2.03, "tensor": [[-3.34, -0.29, -1.38], [-0.37, -0.75, -0.18], [-1.44, -0.08, -1.99]]}, {"site": "O3", "mean": -1.76, "tensor": [[-1.69, 0.37, -0.61], [0.21, -2.2, 0.38], [-0.48, 0.32, -1.38]]}, {"site": "O4", "mean": -1.82, "tensor": [[-1.75, 0.13, 0.72], [0.53, -2.12, -0.04], [0.63, 0.09, -1.61]]}, {"site": "O5", "mean": -1.99, "tensor": [[-1.09, 0.37, -0.16], [-0.1, -3.64, -0.84], [-0.22, -1.02, -1.25]]}, {"site": "O6", "mean": -1.93, "tensor": [[-1.92, -0.08, -0.75], [-0.15, -0.88, -0.19], [-0.75, -0.04, -2.99]]}, {"site": "O7", "mean": -1.63, "tensor": [[-1.87, 0.33, 0.87], [0.12, -1.37, -0.14], [0.79, -0.21, -1.67]]}, {"site": "O8", "mean": -1.61, "tensor": [[-2.02, -0.07, 0.46], [-0.31, -1.09, 0.12], [0.39, 0.12, -1.72]]}]}, "structure": {"cell": {"a": 4.858, "b": 6.917, "c": 9.611, "alpha": 88.35, "beta": 84.17, "gamma": 87.68}, "sites": [["Ni", "2i", 0.0946, 0.1939, 0.2727], ["P", "2i", 0.1275, 0.7611, 0.4025], ["P", "2i", 0.3448, 0.7249, 0.9099], ["Te", "2i", 0.4042, 0.2753, 0.8026], ["O", "2i", 0.1424, 0.7652, 0.5568], ["O", "2i", 0.1681, 0.2753, 0.6305], ["O", "2i", 0.185, 0.8903, 0.8454], ["O", "2i", 0.2611, 0.9359, 0.3193], ["O", "2i", 0.2461, 0.5386, 0.8391], ["O", "2i", 0.2685, 0.6992, 0.0704], ["O", "2i", 0.333, 0.5948, 0.3347], ["O", "2i", 0.3436, 0.2595, 0.1106]], "relaxed_in": "r²SCAN+U (U = 2.4 eV on Ni)", "starting_structure": "a calculated one from the Alexandria database"}, "ground_state": {"method": "r²SCAN+U", "program": "dft", "energy_above_hull_meV_per_atom": 57, "magnetic_order": "antiferromagnetic", "kind_of_order_is_decided_in_this_method": false}, "notes_on_the_results": {"notes": ["The remaining notes are on the crystal's structure and ground state.", "The magnetic order is undecided, since the lowest states are too close to rank with confidence."]}, "run_times": {"this_property": ["HSE06 single point (24 atoms, 12 k-points, spin-polarised): 4.9 min on 16 vCPUs (Intel Xeon).", "HSE06 DFPT permittivity and Born charges with their ground state (24 atoms, 12 k-points, further k-points of its own for the field's response, spin-polarised): 16 min on 32 vCPUs (Intel Xeon).", "Together these used 10 vCPU-hours."]}}